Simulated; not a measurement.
{"formula": "KPaGeO5", "space_group": "C2/c", "property": "spin–orbit splittings at the band edges", "method": {"name": "r²SCAN with spin–orbit coupling", "program": "dft", "known_error": "In our tests on 11 semiconductors with no atom heavier than tellurium, r²SCAN's split-off energies were typically 5% under the measured ones (in Carrier and Wei, arXiv:cond-mat/0403409), while its gaps are usually too narrow, and its spin splittings have had only one test against measurement (Sakano et al., arXiv:1205.3005)."}, "notes": ["The bands, and so the gap, were made self-consistent with spin–orbit coupling, with no atom moved.", "The crystal has an inversion, which with time reversal keeps every level twofold, so no band's spins are split.", "Coordinates of k are in the reciprocal axes of the conventional cell.", "The remaining notes are on the crystal's structure and ground state.", "Few compounds of Pa have been made, so a missing competing phase is likelier than usual.", "Where empty 5f levels set the gap, that in r²SCAN can be far narrower than a hybrid functional's, and we haven't tested it against measurement.", "With spin–orbit coupling a gap in r²SCAN is usually too narrow, so it needn't be nearer the real one than the gap without."], "structure": {"cell": {"a": 7.373, "b": 9.701, "c": 8.026, "beta": 114.9}, "sites": [["K", "4e", 0, 0.3343, 0.25], ["Pa", "4a", 0, 0, 0], ["Ge", "4e", 0, 0.6852, 0.25], ["O", "4e", 0, 0.0675, 0.25], ["O", "8f", 0.088, 0.2088, 0.621], ["O", "8f", 0.1903, 0.425, 0.8963]], "relaxed_in": "r²SCAN", "starting_structure": "a calculated one from the Alexandria database"}, "values": {"r²SCAN_gap_without_the_coupling_eV": 3.67, "r²SCAN_gap_with_the_coupling_eV": 3.35, "valence_top_at": "near k = (0.42, 0, 0)", "conduction_bottom_at": "near k = (0.58, 0, 0.04)", "valence_spin_splitting_meV": 0, "valence_spin_splitting_coefficient_α_eV_Å": 0, "conduction_spin_splitting_meV": 0, "conduction_spin_splitting_coefficient_α_eV_Å": 0}, "ground_state": {"method": "r²SCAN", "program": "dft", "energy_above_hull_meV_per_atom": 14, "magnetic_order": "none"}, "notes_on_the_results": {"notes": ["Without the coupling, neither edge is a threefold level that lies clear of the other bands, so no split-off energy is given."]}, "run_times": {"this_property": ["r²SCAN+SOC single point with band energies (16 atoms, 36 k-points, with a search for the band edges over many further k-points): 22 s on 16 vCPUs (Intel Xeon)."]}}